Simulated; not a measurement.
{"series": "Ti(CH3CH(CH2)CH3)Br3* → Ti(CH3C(CH2)CH3)Br3* + H* (CH3CH(CH2)CH3 is isobutyl, C4H9), on the clean faces of conductors", "what_changes": "the face", "about": "These values are gathered from the members' own records, and the series may have further members that aren't given here. A pair of members is compared in the methods that have both. The methods disagree on it if two put it in opposite orders, each by more than any stated margin, and it's otherwise too close to tell if one is within that margin. Signs are counted likewise. A percentage is null where the mean size is within the margin. Agreement between methods doesn't show that they're right.", "quantities": [{"quantity": "the reaction's energy, in eV", "methods_and_checks": ["Plane-wave PAW DFT. rev-vdW-DF2 made the structures and vibrations, from starts that learned potentials proposed, and r²SCAN+rVV10, optB88-vdW and RPBE are single points on those structures. optB88-vdW is close kin to rev-vdW-DF2, so their agreement shows little, and RPBE has no dispersion, so it binds large fragments too weakly. A star marks what is adsorbed. Each fragment is alone in its cell on a clean face, where a film that grows is crowded and rough. Energies are electronic, with no zero-point energy unless they say so. Against 9 binding energies of H, O and small molecules on Ru, Rh and Ir, derived from measurements, the mean absolute error was 0.33 eV (29% of the mean size) in rev-vdW-DF2, 0.49 (43%) in r²SCAN+rVV10, 0.33 (29%) in optB88-vdW and 0.29 (25%) in RPBE. In rev-vdW-DF2, all of them were too strong. RPBE's error is mostly that of NH₃ and two alkanes, which it binds too weakly or not at all. In rev-vdW-DF2, 7 differences between them of over 0.2 eV (0.61 on average) were 25% off, and 100% had the right sign. So rev-vdW-DF2 missed our pass mark (0.2 eV and 25%, with differences under 50% off and 85% right in sign). Trends between faces are barely tested. No measured case had a halogen, a precursor or a large ligand, or was on Mo or a compound. In all 26 whole reactions that were checked against tabulated enthalpies (of metal halides, carbonyls and RuO₄), all four methods put the way from the gaseous precursor to the film too far uphill, by a mean 1.6 to 1.9 eV a molecule (47% to 57% of the mean size). Their spread doesn't show this error, and how it's shared among the steps is unknown."], "members": [{"member": "Al₃Ti(110)", "rev-vdW-DF2": 0.44, "r²SCAN+rVV10": 0.46, "optB88-vdW": 0.44, "RPBE": 0.7}, {"member": "γ-TiAl(110)", "rev-vdW-DF2": 0.15, "r²SCAN+rVV10": 0.18, "optB88-vdW": 0.17, "RPBE": 0.44}], "agreement": {"margin": 0.05, "all methods but RPBE": {"on_each_member's_sign": {"agree": 2, "disagree": 0}, "on_each_pair's_order": {"agree": 1, "disagree": 0}}, "all methods": {"on_each_member's_sign": {"agree": 2, "disagree": 0}, "on_each_pair's_order": {"agree": 1, "disagree": 0}}, "r²SCAN+rVV10 against rev-vdW-DF2": {"on_each_member's_sign": {"agree": 2, "disagree": 0}, "on_each_pair's_order": {"agree": 1, "disagree": 0}, "mean_difference": 0.025, "mean_absolute_difference_as_percent_of_the_mean_size": 8.5, "mean_absolute_difference_in_changes_between_members_as_percent_of_their_mean_size": 3.4}, "optB88-vdW against rev-vdW-DF2": {"on_each_member's_sign": {"agree": 2, "disagree": 0}, "on_each_pair's_order": {"agree": 1, "disagree": 0}, "mean_difference": 0.01, "mean_absolute_difference_as_percent_of_the_mean_size": 3.4, "mean_absolute_difference_in_changes_between_members_as_percent_of_their_mean_size": 6.9}, "RPBE against rev-vdW-DF2": {"on_each_member's_sign": {"agree": 2, "disagree": 0}, "on_each_pair's_order": {"agree": 1, "disagree": 0}, "mean_difference": 0.275, "mean_absolute_difference_as_percent_of_the_mean_size": 93.2, "mean_absolute_difference_in_changes_between_members_as_percent_of_their_mean_size": 10.3}}}, {"quantity": "the barrier, as the rise from the reactants to the highest of them, the top and the products, in eV", "methods_and_checks": ["Plane-wave PAW DFT. rev-vdW-DF2 made the structures and vibrations, from starts that learned potentials proposed, and r²SCAN+rVV10, optB88-vdW and RPBE are single points on those structures. optB88-vdW is close kin to rev-vdW-DF2, so their agreement shows little, and RPBE has no dispersion, so it binds large fragments too weakly. A star marks what is adsorbed. Each fragment is alone in its cell on a clean face, where a film that grows is crowded and rough. Energies are electronic, with no zero-point energy unless they say so. Against 15 barriers of small molecules on Ru, Rh, Ir and NiAl, derived from measurements (three are those of functionals that match molecular beams, one of them RPBE), the mean absolute error was 0.41 eV (46% of the mean size) in rev-vdW-DF2, 0.50 (55%) in r²SCAN+rVV10, 0.35 (39%) in optB88-vdW and 0.16 (18%) in RPBE. On average rev-vdW-DF2 put the 7 from the gas 0.56 eV (77%) too low, the 5 splittings on the surface 0.29 eV (31%) too low and the 3 recombinations 0.28 eV (22%) too high. In rev-vdW-DF2, 29 differences between them of over 0.2 eV (0.87 on average) were 58% off, and 86% had the right sign. So rev-vdW-DF2 missed our pass mark (0.2 eV and 25%, with differences under 50% off and 85% right in sign). RPBE met it. Trends between faces are barely tested. No measured case had a halogen, a precursor or a large ligand, or was on Mo or a silicide. In all 26 whole reactions that were checked against tabulated enthalpies (of metal halides, carbonyls and RuO₄), all four methods put the way from the gaseous precursor to the film too far uphill, by a mean 1.6 to 1.9 eV a molecule (47% to 57% of the mean size). Their spread doesn't show this error, and how it's shared among the steps is unknown."], "members": [{"member": "Al₃Ti(110)", "note": "Further bonds part past its top. The top has a moment in r²SCAN+rVV10 that differs from rev-vdW-DF2's by over 2 μB, so that energy may include the slab's own magnetism.", "rev-vdW-DF2": 0.78, "r²SCAN+rVV10": 0.67, "optB88-vdW": 0.77, "RPBE": 0.76}, {"member": "γ-TiAl(110)", "note": "Further bonds part past its top.", "rev-vdW-DF2": 0.8, "r²SCAN+rVV10": 0.82, "optB88-vdW": 0.81, "RPBE": 0.84}], "agreement": {"margin": 0.05, "all methods but RPBE": {"on_each_member's_sign": {"agree": 2, "disagree": 0}, "on_each_pair's_order": {"agree": 0, "disagree": 0, "too_close_to_tell": 1}}, "all methods": {"on_each_member's_sign": {"agree": 2, "disagree": 0}, "on_each_pair's_order": {"agree": 0, "disagree": 0, "too_close_to_tell": 1}}, "r²SCAN+rVV10 against rev-vdW-DF2": {"on_each_member's_sign": {"agree": 2, "disagree": 0}, "on_each_pair's_order": {"agree": 0, "disagree": 0, "too_close_to_tell": 1}, "mean_difference": -0.045, "mean_absolute_difference_as_percent_of_the_mean_size": 8.2, "mean_absolute_difference_in_changes_between_members_as_percent_of_their_mean_size": null}, "optB88-vdW against rev-vdW-DF2": {"on_each_member's_sign": {"agree": 2, "disagree": 0}, "on_each_pair's_order": {"agree": 0, "disagree": 0, "too_close_to_tell": 1}, "mean_difference": 0.0, "mean_absolute_difference_as_percent_of_the_mean_size": 1.3, "mean_absolute_difference_in_changes_between_members_as_percent_of_their_mean_size": null}, "RPBE against rev-vdW-DF2": {"on_each_member's_sign": {"agree": 2, "disagree": 0}, "on_each_pair's_order": {"agree": 0, "disagree": 0, "too_close_to_tell": 1}, "mean_difference": 0.01, "mean_absolute_difference_as_percent_of_the_mean_size": 3.8, "mean_absolute_difference_in_changes_between_members_as_percent_of_their_mean_size": null}}}]}